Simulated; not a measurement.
{"formula": "K2Zr3OF12", "space_group": "R-3m", "property": "electronic permittivity and Born charges", "method": {"name": "HSE06 perturbation theory, with the ions held, on the structure from r²SCAN", "program": "dft", "known_error": "In our tests of HSE06 on 19 crystals without moments, the electronic permittivity was typically 2% from the measured one, and at worst 35% too low."}, "notes": ["The indices and the reflectance, at normal incidence, hold well below the gap and above the vibrations, and the polarisability is by Clausius and Mossotti's relation. A single permittivity is a mean over directions, and the single index and the reflectance follow from the mean electronic permittivity. The principal indices are listed lowest first, and the birefringence is their spread.", "Tensors have x along a and y in the plane of a and b, and a Born tensor is that of the atom at its site's listed position, with a row for each direction of the field. An element's sites are numbered in the structure's order.", "The structure's stability wasn't tested in HSE06.", "The remaining notes are on the crystal's structure and ground state.", "The gap of a halide in r²SCAN is typically 25 to 35% too narrow, by our tests."], "structure": {"cell": {"a": 7.697, "c": 28.701}, "sites": [["K", "3a", 0, 0, 0], ["K", "3b", 0, 0, 0.5], ["K", "6c", 0, 0, 0.1371], ["Zr", "18h", 0.1513, 0.8487, 0.2707], ["O", "6c", 0, 0, 0.286], ["F", "18f", 0.349, 0, 0], ["F", "18h", 0.1118, 0.8882, 0.5914], ["F", "18h", 0.1442, 0.8558, 0.2016], ["F", "18h", 0.162, 0.838, 0.9228]], "relaxed_in": "r²SCAN", "starting_structure": "a measured one from the Crystallography Open Database"}, "values": {"electronic_permittivity": 2.4, "refractive_index": 1.55, "principal_refractive_indices": [1.53, 1.557, 1.557], "birefringence": 0.027, "reflectance_below_the_gap": 0.046, "electronic_polarisability_Å3_per_formula_unit": 18.6, "electronic_permittivity_tensor": [[2.42, 0, 0], [0, 2.42, 0], [0, 0, 2.34]], "born_charges_e": [{"site": "K1", "mean": 1.26, "tensor": [[1.44, 0, 0], [0, 1.44, 0], [0, 0, 0.89]]}, {"site": "K2", "mean": 1.26, "tensor": [[1.17, 0, 0], [0, 1.17, 0], [0, 0, 1.44]]}, {"site": "K3", "mean": 1.28, "tensor": [[1.18, 0, 0], [0, 1.18, 0], [0, 0, 1.48]]}, {"site": "Zr", "mean": 4.69, "tensor": [[5.2, -0.72, -0.12], [-0.72, 4.36, 0.07], [0.04, -0.03, 4.5]]}, {"site": "O", "mean": -2.12, "tensor": [[-2.72, 0, 0], [0, -2.72, 0], [0, 0, -0.92]]}, {"site": "F1", "mean": -1.15, "tensor": [[-0.94, 0, 0], [0, -0.8, -0.36], [0, -0.17, -1.71]]}, {"site": "F2", "mean": -1.34, "tensor": [[-1.16, -0.87, 0.01], [-0.87, -2.16, -0.01], [0, 0, -0.71]]}, {"site": "F3", "mean": -1.16, "tensor": [[-0.82, 0.11, 0.05], [0.11, -0.69, -0.03], [0, 0, -1.97]]}, {"site": "F4", "mean": -1.17, "tensor": [[-1.3, -0.19, -0.17], [-0.19, -1.52, 0.1], [-0.13, 0.08, -0.69]]}]}, "ground_state": {"method": "r²SCAN", "program": "dft", "energy_above_hull_meV_per_atom": 0, "magnetic_order": "none"}, "run_times": {"this_property": ["HSE06 single point (36 atoms, 2×2×2 k-mesh): 17 s on 16 vCPUs (AMD EPYC).", "HSE06 DFPT permittivity and Born charges with their ground state (36 atoms, 2×2×2 k-mesh, further k-points of its own for the field's response): 76 s on 16 vCPUs (AMD EPYC).", "Together these used 25 vCPU-minutes."]}}